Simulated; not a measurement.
{"formula": "La5RhGe2", "space_group": "Pbam", "property": "relaxed structure and formation energy", "method": {"name": "r²SCAN", "program": "dft", "known_error": "On alloys and other crystals with few anions or none in our tests, it missed measured formation enthalpies by 0.05 eV per atom and volumes by 1.5% on average. Its competing phases and elements may have used any of our builds. Put on one zero, their energies agreed within 0.13 meV per atom in nine of ten, but about one magnetic run in fifty ended in another state."}, "notes": ["A learned potential took the relaxation's first steps, and DFT finished it. No distortion of lower symmetry was looked for, except any that an order of spins or orbitals brings, so the crystal may be unstable against one.", "The hull is built from a list of measured and predicted phases of these elements, in the same method. Most of those were relaxed by a learned potential and then loosely by DFT, which in a few left the potential's cell as it was.", "In our tests the cohesive energies of 22 transition metals missed by 0.4 eV per atom on average, and a compound carries its elements' errors in proportion.", "The states at the Fermi level are averaged over about 0.1 eV.", "A label such as La1 counts that element's sites, in the structure's order.", "The formation energy is relative to double hcp La, fcc Rh and diamond Ge."], "caution": "Some of these results are doubtful; see the notes after them.", "values": {"formation_energy_eV_per_atom": -0.809, "energy_above_hull_meV_per_atom": 13, "cohesive_energy_eV_per_atom": 4.92, "band_gap_eV": 0.0, "states_at_fermi_level_per_eV_per_atom": 0.68, "unenhanced_sommerfeld_coefficient_mJ_per_K2_per_mol_of_atoms": 1.61, "density_g_per_cm3": 6.69, "volume_Å3_per_atom": 29.24, "magnetic_order": "ferromagnetic", "kind_of_order_is_decided_in_this_method": false, "net_moment_μB_per_formula_unit": 0.79, "dimensions_of_bonding": 3, "is_polar": false, "nearest_neighbours_Å": {"La–Rh": 2.84, "La–Ge": 3.18}, "neighbours": {"La1": "4 Ge at 3.18 Å and 8 La (4 at 3.54, 2 at 3.85 and 2 at 3.89 Å)", "La2": "1 Rh at 3.02 Å, 4 Ge (2 at 3.24 and 2 at 3.25 Å) and 4 La (2 at 3.80, 1 at 3.85 and 1 at 3.89 Å)", "La3": "2 Rh at 2.84 Å (106° apart), 3 Ge (1 at 3.31, 1 at 3.47 and 1 at 3.71 Å) and 5 La (1 at 3.44, 2 at 3.54 and 2 at 3.80 Å)", "Rh": "6 La (4 at 2.84 and 2 at 3.02 Å) [octahedron, angles 74 to 106°]", "Ge": "9 La at 3.18 to 3.71 Å"}, "lowest_mixture_of_other_formulas": [{"formula": "La4Ge3", "space_group": "I-43d", "share_of_atoms": 0.583, "formation_energy_eV_per_atom": -0.974, "structure_is_by_analogy": true}, {"formula": "La7Rh3", "space_group": "P6_3mc", "share_of_atoms": 0.417, "formation_energy_eV_per_atom": -0.572, "structure_is_from": "the Materials Project"}], "energy_above_that_mixture_meV_per_atom": -3}, "structure": {"cell": {"a": 8.101, "b": 12.753, "c": 4.529}, "sites": [["La", "2a", 0, 0, 0], ["La", "4g", 0.1636, 0.2872, 0], ["La", "4h", 0.1822, 0.5692, 0.5], ["Rh", "2c", 0, 0.5, 0], ["Ge", "4h", 0.0586, 0.8293, 0.5]], "relaxed_in": "r²SCAN", "before_relaxation": {"source": "a calculated one from the Alexandria database", "space_group": "Pbam", "cell": {"a": 8.044, "b": 12.457, "c": 4.637}, "sites": [["La", "2a", 0, 0, 0], ["La", "4g", 0.1482, 0.2902, 0], ["La", "4h", 0.1917, 0.5704, 0.5], ["Rh", "2c", 0, 0.5, 0], ["Ge", "4h", 0.0725, 0.8303, 0.5]]}}, "notes_on_the_results": {"notes": ["The crystal lies 13 meV per atom above another structure of this formula, one built by analogy with a form of Ce₅RhGe₂, in space group Pnma. That structure has a formation energy of −0.822 eV per atom and 29.2 Å³ per atom, and is listed with 32 atoms in its primitive cell. On its own mesh of k-points, that structure's gap is zero in r²SCAN.", "The magnetic order is undecided, since a rougher run with opposed spins, which are slight within the atomic spheres, ended near or below parallel spins and wasn't followed up. DFT often gives a metal weak moments that the real one lacks, so this one's may not be real."]}, "run_times": {"relaxation_and_ground_state": ["The learned potential PET-MAD, first guess at the structure, which DFT may not use (16 atoms): 18 s on 4 vCPUs (AMD EPYC).", "r²SCAN single point (16 atoms, 24 k-points, spin-polarised): 53 s on 4 vCPUs (AMD EPYC).", "r²SCAN single point, 15 runs: from 12 s (16 atoms, 135 k-points, light settings) to 3.0 min (32 atoms, 75 k-points, spin-polarised, light settings) on 16 vCPUs (AMD EPYC), summing to 12 min.", "r²SCAN relaxation, 2 runs (16 atoms, 96 k-points): 28 s (6 steps) and 2.2 min (spin-polarised, 9 steps) on 16 vCPUs (AMD EPYC).", "r²SCAN single point with band energies (16 atoms, 192 k-points, bands at 117 k-points, spin-polarised): 1.8 min on 16 vCPUs (AMD EPYC).", "Together these used 4.5 vCPU-hours."]}}